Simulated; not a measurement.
{"formula": "Na4EuSi2Se6", "space_group": "C2", "property": "Bader charges", "method": {"name": "r²SCAN+rVV10, with Bader's analysis of the density", "program": "our DFT code", "known_error": "In our tests on over 100 crystals, our DFT code's and VASP's mean charges of an element differed by 0.01 e in the median, and by about 0.3 e at most, in perchlorates, where our DFT code's match a calculation with all the electrons."}, "notes": ["A Bader charge is not an oxidation state: in a salt it's usually smaller, and in an alloy it also counts how the atoms share the space.", "Our own script averages the atoms' charges, and gives any maximum of the density on a bond between two like atoms of a non-metal or metalloid to those atoms.", "The remaining notes are on the crystal's structure and ground state.", "r²SCAN can make the volume of a compound of divalent Eu 5% too small.", "r²SCAN puts europium's filled 4f states too high, so the real gap may be much wider than r²SCAN's.", "r²SCAN+rVV10 can choose the wrong magnetic order, or give one to a crystal that really has none."], "caution": "The crystal's structure or ground state is in some doubt; see the notes after the results.", "values": {"mean_charges_e": {"Na": 0.86, "Eu": 1.47, "Si": 1.67, "Se": -1.37}, "mean_basin_volumes_Å3": {"Na": 9.7, "Eu": 21.3, "Si": 10.8, "Se": 39.8}}, "structure": {"cell": {"a": 7.035, "b": 12.141, "c": 7.861, "beta": 107.37}, "sites": [["Na", "2a", 0, 0, 0], ["Na", "2a", 0, 0.3259, 0], ["Na", "2a", 0, 0.674, 0], ["Na", "2b", 0, 0.1662, 0.5], ["Eu", "2b", 0, 0.8343, 0.5], ["Si", "4c", 0.0503, 0.5001, 0.6552], ["Se", "4c", 0.2271, 0.501, 0.2518], ["Se", "4c", 0.2381, 0.655, 0.7478], ["Se", "4c", 0.2357, 0.3444, 0.7473]], "relaxed_in": "r²SCAN+rVV10", "starting_structure": "a calculated one from the Alexandria database"}, "ground_state": {"method": "r²SCAN+rVV10", "program": "our DFT code", "energy_above_hull_meV_per_atom": 0, "magnetic_order": "ferromagnetic", "kind_of_order_is_decided_in_this_method": false}, "notes_on_the_results": {"notes": ["The remaining notes are on the crystal's structure and ground state.", "The magnetic order is undecided, since the lowest states are too close to rank with confidence. The spins lie 7.0 Å or more apart and hardly couple, so they would be paramagnetic at all but the lowest temperatures."]}, "run_times": {"this_property": ["Our DFT code, r²SCAN+rVV10 single point with Bader charges (13 atoms, 162 k-points, spin-polarised): 1.7 min on 16 vCPUs (Intel Xeon)."]}}